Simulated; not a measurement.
{"formula": "SnGeTe2", "space_group": "R3m", "property": "point defect", "of": {"defect": "Ho on Sn's site"}, "method": {"name": "HSE06 supercell at one k-point, with the atoms held where r²SCAN+rVV10 left them after a search in PBEsol, and corrected for its size, with the 4f electrons of Ho held in the core, as many as Ho³⁺ has", "program": "VASP 6.6.1, with our DFT code for the band gap and the permittivities, and pydefect 0.10.1 for the correction", "known_error": "This sort of defect wasn't checked systematically, but donors' levels deeper than 0.1 eV were 0.3 eV from measured ones on average, and anion vacancies' 0.5 eV; any level at which the 4f shell of Ho gains or loses an electron is missing, and so is any charge that needs one."}, "notes": ["Charges from +1 to −1 were calculated, in a supercell of 48 atoms whose images lie 12.0 Å apart. There, at one mean-value k-point, away from Γ, VASP relaxed eight defect structures with PBEsol, and then, with r²SCAN+rVV10, the best at each charge that the defect held. A relaxation stops, often at its first step in the second functional, once it is predicted to gain under 4 meV more in the first or 8 meV in the second, and that gain is counted. One that runs out of steps may have up to 50 meV left. The size correction (after Kumagai and Oba) uses a static permittivity of 23 to 30 by axis.", "Only the nearest neighbours are listed, so longer bonds may be left out.", "A shallow level's depth isn't the hybrid's own, since the model takes its mass and permittivity from the study in r²SCAN.", "The remaining notes are on the crystal's structure and ground state.", "With spin–orbit coupling a gap in r²SCAN+rVV10 is usually too narrow, so it needn't be nearer the real one than the gap without."], "caution": "Some of these results are doubtful; see the notes after them.", "values": {"host_band_gap_eV": 0.28, "stable_charges": [1, 0], "further_charges_may_be_stable": true, "transition_levels": [{"charges": "+1/0", "above_valence_band_eV": 0.28, "below_conduction_band_eV": 0.0, "kind": "shallow donor"}]}, "structure": {"cell": {"a": 4.184, "c": 24.708}, "sites": [["Sn", "3a", 0, 0, 0], ["Ge", "3a", 0, 0, 0.1752], ["Te", "3a", 0, 0, 0.5974], ["Te", "3a", 0, 0, 0.7841]], "relaxed_in": "r²SCAN+rVV10", "starting_structure": "a calculated one from the Alexandria database"}, "ground_state": {"method": "r²SCAN+rVV10", "program": "our DFT code", "energy_above_hull_meV_per_atom": 63, "magnetic_order": "none"}, "notes_on_the_results": {"notes": ["VASP then ran HSE06 on two of the defect's structures and on the perfect cell, with the atoms held. Those are the states that were stable in r²SCAN or might become so, and the hybrid hasn't tested any other charge. The valence-band top is the perfect cell's highest level, moved by r²SCAN's step from its k-point to the true top, and the gap of 0.3 eV is HSE06's by our DFT code. Spin–orbit coupling is left out, and may narrow that gap by up to a few tenths of an eV.", "As the Fermi level rises through the gap, the defect's charge goes from +1 to 0. (+1/0) is shallow: no deeper state of its electron was found, and a hydrogen-like model with a calculated band mass of 0.2 free-electron masses binds it by under 0.01 eV. No negative state was found to be stable in the gap.", "Counting from the valence-band top, the study from r²SCAN+rVV10's energies, in the same gap, has (+1/0) shallow, under 0.01 eV from the conduction-band bottom by a hydrogen-like model.", "At a charge of +1, it has 6 Te at 3.09 to 3.20 Å and 1 Ge at 3.66 Å, where Sn had 3 Te at 2.96 Å, and lies 0.7 Å off the site.", "In HSE06 some of the charge is in a band at a charge of 0, so that state is left out.", "The 4f electrons of Ho are held in the core, so any band edge, level or trapping that they would bring is left out. At a charge of −1 the extra electrons spread widely from each of the search's usual starting structures that settled in PBEsol, whose conduction band lies too low. So four distorted starting structures were relaxed again at a k-point where that band lies 0.43 eV higher. The lowest structure that kept those electrons localised wasn't the best at that charge back at the usual k-point. A DX centre isn't ruled out.", "These further numbers aren't settled. A state at a charge of 0 isn't counted, since some of the charge is in a band. If it is counted, then by HSE06's own states, at +1 and 0, (+1/0) lies 0.08 eV inside the conduction band. The energy of so spread an electron depends on the cell. At its one k-point, the perfect crystal's lowest empty level lies 0.21 eV above the conduction-band bottom, and the electron gains up to 0.09 eV by exchange with itself.", "The remaining notes are on the crystal's structure and ground state.", "Another structure of this formula, one from Alexandria in space group R-3m, lies 27 meV per atom below the crystal.", "In r²SCAN+rVV10, a gap as narrow as this crystal's is often half the real one, or less."]}, "run_times": {"this_property": ["Our DFT code, r²SCAN single point, 2 runs (4 atoms): 3 s (100 k-points) and 6 s (392 k-points) on 4 vCPUs (AMD EPYC).", "Our DFT code, r²SCAN single point with band energies, 6 runs (4 atoms): from 4 s (242 k-points, bands at 9 k-points) to 9 s (242 k-points, bands at 151 k-points) on 4 vCPUs (AMD EPYC), summing to 40 s.", "Our DFT code, HSE06 single point with band energies (4 atoms, 196 k-points, bands at 7 k-points): 1.7 min on 16 vCPUs (AMD EPYC).", "Our DFT code, r²SCAN DFPT Γ-point phonons, permittivity and Born charges with their ground state (4 atoms, 242 k-points, 1,024-point k-mesh for the density and further k-points of its own for the field's response): 35 s on 16 vCPUs (AMD EPYC).", "pydefect, finite-size charge corrections, 9 runs: 2 to 3 s each on 4 vCPUs, summing to 24 s.", "Its runs, timed or not, include those on the perfect crystal, and the semilocal search for the defect's structures."]}}